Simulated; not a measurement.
{"formula": "LiSn2IBr4", "space_group": "C2/m", "property": "effective masses", "method": {"name": "r²SCAN+rVV10 without spin–orbit coupling or phonons, as the bare bands' conductivity masses, averaged over each edge's carriers at 300 K", "program": "The DFT code and BoltzTraP2 26.3.1", "known_error": "In our tests against HSE06 with spin–orbit coupling, r²SCAN's mean masses were 8% off for the electrons of 12 semiconductors and 13% off for the holes of nine, which were mostly too light."}, "notes": ["A carrier's mass is the harmonic mean over directions.", "The distance to the next band is the least at one k-point, among the states within 0.1 eV of the edge.", "Spin–orbit coupling on its heavy atoms can change the masses markedly.", "Coordinates of k are in the reciprocal axes of the conventional cell.", "The remaining notes are on the crystal's structure and ground state.", "The gap of a halide in r²SCAN+rVV10 is typically 25 to 35% too narrow, by our tests.", "With spin–orbit coupling a gap in r²SCAN+rVV10 is usually too narrow, so it needn't be nearer the real one than the gap without."], "structure": {"cell": {"a": 13.047, "b": 4.101, "c": 9.707, "beta": 115.92}, "sites": [["Li", "2a", 0, 0, 0], ["Sn", "4i", 0.192, 0, 0.744], ["I", "2d", 0, 0.5, 0.5], ["Br", "4i", 0.1646, 0, 0.2925], ["Br", "4i", 0.3826, 0, 0.0586]], "relaxed_in": "r²SCAN+rVV10", "starting_structure": "a calculated one from the Alexandria database"}, "values": {"electron_mass_mₑ": 0.57, "electron_masses_by_direction_mₑ": {"at 20° from [101]": 0.38, "along b": 0.63, "at 2° from [10−1]": 0.96}, "electron_density_of_states_mass_mₑ": 1.6, "effective_density_of_conduction_states_at_300_K_per_cm3": 5.1e+19, "conduction_bottom_at": "zone-boundary point k = (1, 0, 0)", "distance_to_the_next_conduction_band_eV": 0.07, "hole_mass_mₑ": 1.4, "hole_masses_by_direction_mₑ": {"at 22° from the normal to the ab plane": 1.1, "along b": 1.2, "at 4° from [10−1]": 2.4}, "hole_density_of_states_mass_mₑ": 2.3, "effective_density_of_valence_states_at_300_K_per_cm3": 8.9e+19, "valence_top_at": "zone-boundary point k = (0, 0, 0.5)", "distance_to_the_next_valence_band_eV": 0.24}, "ground_state": {"method": "r²SCAN+rVV10", "program": "dft", "energy_above_hull_meV_per_atom": 28, "magnetic_order": "none"}, "notes_on_the_results": {"notes": ["The valence band comes within 0.02 eV of its top at the zone-boundary point k = (1, 0, 0) too."]}, "run_times": {"this_property": ["r²SCAN+rVV10 single point with band energies, 5 runs (8 atoms, 48 k-points): from 7 s (bands at 69 k-points) to 20 s (bands at 286 k-points) on 16 vCPUs (Intel Xeon), summing to 64 s.", "BoltzTraP2, band interpolation and Boltzmann transport (8 atoms, 4 bands, 592 irreducible k-points): 5 s on 4 vCPUs (Intel Xeon).", "Together these used 17 vCPU-minutes."]}}